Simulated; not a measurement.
{"formula": "Rb2PbHBr5", "space_group": "Cmc2_1", "property": "electric field gradients and quadrupole couplings", "method": {"name": "r²SCAN+rVV10", "program": "dft", "known_error": "In our tests on 74 crystals, 83 quadrupole couplings of various elements lay typically 10% from the measured ones, and within 25% four times in five, though small ones can be far off."}, "notes": ["The gradients are for atoms at rest. Vzz is the tensor's principal value of largest size. A coupling is the size of eQVzz/h, for the isotope's tabulated quadrupole moment Q (Stone, IAEA, INDC(NDS)-0833, 2021). A site's number counts its element's sites in the structure's order.", "Spin–orbit coupling is left out, which can move the gradients at and beside Pb. In our tests it moved some heavy elements' by next to nothing, and Bi's in Bi₂Se₃ by over half.", "We haven't compared a gradient at Pb with measurement, so the known error doesn't cover it.", "Our tests had no ²H.", "The remaining notes are on the crystal's structure and ground state.", "Without spin–orbit coupling, the gap in r²SCAN+rVV10 of a halide of Tl or Pb is typically about 10% too narrow.", "With spin–orbit coupling a gap in r²SCAN+rVV10 is usually too narrow, so it needn't be nearer the real one than the gap without."], "caution": "Some of these results are doubtful; see the notes after them.", "values": {"sites": {"Rb1": {"Vzz_1e21_V_per_m2": 0.56, "asymmetry": 0.35, "isotope": "87Rb", "quadrupole_coupling_size_MHz": 1.81, "highest_NQR_line_MHz": 0.922}, "Rb2": {"Vzz_1e21_V_per_m2": 0.81, "asymmetry": 0.88, "isotope": "87Rb", "quadrupole_coupling_size_MHz": 2.6, "highest_NQR_line_MHz": 1.46}, "Pb": {"Vzz_1e21_V_per_m2": -16.3, "asymmetry": 0.43}, "H": {"Vzz_1e21_V_per_m2": 1.73, "asymmetry": 0.03, "isotope": "2H", "quadrupole_coupling_size_MHz": 0.119, "highest_NQR_line_MHz": 0.09}, "Br1": {"Vzz_1e21_V_per_m2": 11.9, "asymmetry": 0.25, "Vzz_axis": "along b (towards a neighbouring Pb)", "isotope": "79Br", "quadrupole_coupling_size_MHz": 88.6, "highest_NQR_line_MHz": 44.8}, "Br2": {"Vzz_1e21_V_per_m2": -12.0, "asymmetry": 0.54, "Vzz_axis": "at 89° to its shortest bond (to Pb)", "isotope": "79Br", "quadrupole_coupling_size_MHz": 89.3, "highest_NQR_line_MHz": 46.8}, "Br3": {"Vzz_1e21_V_per_m2": -11.6, "asymmetry": 0.53, "Vzz_axis": "towards a neighbouring H", "isotope": "79Br", "quadrupole_coupling_size_MHz": 86.5, "highest_NQR_line_MHz": 45.2}, "Br4": {"Vzz_1e21_V_per_m2": 8.5, "asymmetry": 0.27, "Vzz_axis": "along b (towards a neighbouring Pb)", "isotope": "79Br", "quadrupole_coupling_size_MHz": 63.4, "highest_NQR_line_MHz": 32.1}, "Br5": {"Vzz_1e21_V_per_m2": 60.5, "asymmetry": 0.0, "Vzz_axis": "towards a neighbouring H", "isotope": "79Br", "quadrupole_coupling_size_MHz": 451, "highest_NQR_line_MHz": 226}}}, "structure": {"cell": {"a": 4.593, "b": 19.15, "c": 13.318}, "sites": [["Rb", "4a", 0, 0.1241, 0], ["Rb", "4a", 0, 0.1325, 0.3418], ["Pb", "4a", 0, 0.1747, 0.6695], ["H", "4a", 0, 0.4801, 0.3089], ["Br", "4a", 0, 0.0205, 0.6731], ["Br", "4a", 0, 0.3104, 0.0176], ["Br", "4a", 0, 0.3142, 0.3234], ["Br", "4a", 0, 0.3328, 0.6697], ["Br", "4a", 0, 0.4961, 0.9118]], "relaxed_in": "r²SCAN+rVV10", "starting_structure": "a calculated one from the Alexandria database"}, "ground_state": {"method": "r²SCAN+rVV10", "program": "dft", "energy_above_hull_meV_per_atom": 32, "magnetic_order": "none"}, "notes_on_the_results": {"notes": ["By Löwdin's projections, Br1's p orbital along the axis of Vzz holds 1.76 electrons, and the two across it 1.92 each on average; Br2's p orbital along the axis of Vzz holds 1.94 electrons, and the two across it 1.80 each on average; Br5's p orbital along the axis of Vzz holds 1.33 electrons, and the two across it 1.96 each on average. These counts move charge from anions to cations, so they compare only between sites with like neighbours, and to about 0.03 electron. In our tests such counts followed large changes of a gradient, but not always those of about 10%.", "Where the asymmetry is near 1, Vzz's sign and axis say little."]}, "run_times": {"this_property": ["r²SCAN+rVV10 single point with electric field gradients (18 atoms, 80 k-points): 13 s on 16 vCPUs (Intel Xeon).", "r²SCAN+rVV10 single point (18 atoms, 80 k-points): 32 s on 16 vCPUs (Intel Xeon).", "Together these used 12 vCPU-minutes."]}}